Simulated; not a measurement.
{"formula": "Ni3OF5", "space_group": "P1", "property": "orbital make-up of the electronic states", "method": {"name": "r²SCAN+U (U = 2.4 eV on Ni), with Löwdin's projections of the states", "program": "our DFT code", "known_error": "In our tests on eleven compounds of Cr to Ni, VASP's U, which acts on other orbitals than our DFT code's, gave the d states 1 to 9 points more of the valence edge, in one made the lowest empty state another band's, and moved the d states' centre up by up to 0.4 eV and the anion's p down by up to 0.6 in the five where those were compared, while another choice of orbitals often changes a share by 10 to 60% of itself."}, "notes": ["Our DFT code projects the states on free atoms' orbitals, made orthogonal by Löwdin's method, and our own script averages over energy, so counts and shares are approximate.", "A shell's centre is the mean energy of the middle 80% of its filled states, over all its element's atoms, and its marks are the means around their 10% and 90% points. Its count includes its share of the bonds, so a formally empty shell has one too.", "What a shell has below the lowest energy that is counted, as in the 2s bands of N, O and F, is left out, so its count can be short.", "Energies are from the valence-band top, and states are counted down to −12 eV. A shell may have gaps between its marks, so its centre is a mean and needn't be a level. Weight in a distant band can pull a mark far out, and the centre too.", "The U lowers the filled states of the shell that it acts on and raises the empty ones, so these figures depend on its size.", "The shares of the highest filled and the lowest empty state are means over any states that are degenerate with them. Those within 0.3 eV can differ, since a flatter band nearby can outweigh that state.", "The rest of the states lies in shells that aren't named, such as most elements' outer s, or in no orbital, as between the atoms. Most metals' empty p shells aren't projected on, so their neighbours' counts and shares take in part of that weight.", "The remaining notes are on the crystal's structure and ground state.", "In our tests on five chlorides and bromides, the gap in r²SCAN with a U was up to 1.5 eV too narrow. We have tested no fluoride, whose gap may be several eV too narrow.", "r²SCAN+U can choose the wrong magnetic order, or give one to a crystal that really has none."], "caution": "The crystal's structure or ground state is in some doubt; see the notes after the results.", "structure": {"cell": {"a": 4.655, "b": 5.566, "c": 7.68, "alpha": 86, "beta": 89.26, "gamma": 89}, "sites": [["Ni", "1a", 0, 0, 0], ["Ni", "1a", 0.0011, 0.3317, 0.6643], ["Ni", "1a", 0.4774, 0.8465, 0.6736], ["Ni", "1a", 0.4844, 0.1716, 0.341], ["Ni", "1a", 0.487, 0.5123, 0.9988], ["Ni", "1a", 0.989, 0.6713, 0.3352], ["O", "1a", 0.2939, 0.1366, 0.5672], ["O", "1a", 0.2946, 0.8024, 0.9018], ["F", "1a", 0.1862, 0.9709, 0.2356], ["F", "1a", 0.1873, 0.3049, 0.9015], ["F", "1a", 0.1893, 0.6363, 0.5669], ["F", "1a", 0.294, 0.4707, 0.2336], ["F", "1a", 0.6854, 0.2057, 0.1024], ["F", "1a", 0.6885, 0.8721, 0.4397], ["F", "1a", 0.6934, 0.5391, 0.7649], ["F", "1a", 0.792, 0.0411, 0.7706], ["F", "1a", 0.7925, 0.7068, 0.1028], ["F", "1a", 0.794, 0.372, 0.4345]], "relaxed_in": "r²SCAN+U (U = 2.4 eV on Ni)", "starting_structure": "a calculated one from the Alexandria database"}, "values": {"filled_shells": {"Ni 3d": {"electrons_per_atom": 8.1, "centre_eV": -2.47, "lower_mark_eV": -5.6, "upper_mark_eV": -0.9}, "O 2p": {"electrons_per_atom": 4.8, "centre_eV": -3.08, "lower_mark_eV": -5.7, "upper_mark_eV": -0.6}, "F 2p": {"electrons_per_atom": 5.7, "centre_eV": -3.85, "lower_mark_eV": -5.9, "upper_mark_eV": -1.6}}, "shares_within_0.3_eV_of_the_valence_band_top_percent": {"Ni 3d": 38, "O 2p": 36, "F 2p": 25, "the rest": 2}, "shares_within_0.3_eV_of_the_conduction_band_bottom_percent": {"O 2p": 74, "Ni 3d": 21, "F 2p": 3, "the rest": 2}, "shares_of_the_highest_filled_state_percent": {"Ni 3d": 38, "F 2p": 33, "O 2p": 28, "the rest": 1}, "shares_of_the_lowest_empty_state_percent": {"O 2p": 73, "Ni 3d": 21, "F 2p": 3, "the rest": 3}}, "ground_state": {"method": "r²SCAN+U", "program": "our DFT code", "energy_above_hull_meV_per_atom": 69, "magnetic_order": "antiferromagnetic"}, "notes_on_the_results": {"notes": ["The remaining notes are on the crystal's structure and ground state.", "A non-collinear magnetic order, of which none was calculated, is likely to be lower."]}, "run_times": {"this_property": ["Our DFT code, r²SCAN+U single point with density of states (36 atoms, 4×4×4 k-mesh, 648-point k-mesh for the density of states, spin-polarised): 4.7 min on 16 vCPUs (AMD EPYC)."]}}